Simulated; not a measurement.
{"formula": "Ge3Ir2Se3", "space_group": "R-3", "property": "orbital make-up of the electronic states", "method": {"name": "r²SCAN, with Löwdin's projections of the states", "program": "our DFT code", "known_error": "In our tests on 61 crystals, our DFT code and VASP agreed within 0.05 eV on a centre and 1 point on a share nine times in ten, but another choice of orbitals often changes a share by 10 to 60% of itself, and typically moves a centre by 0.1 eV, or by 0.3 for an early metal's d and 0.7 for a metal's p."}, "notes": ["Our DFT code projects the states on free atoms' orbitals, made orthogonal by Löwdin's method, and our own script averages over energy, so counts and shares are approximate.", "A shell's centre is the mean energy of the middle 80% of its filled states, over all its element's atoms, and its marks are the means around their 10% and 90% points. Its count includes its share of the bonds, so a formally empty shell has one too.", "Energies are from the valence-band top, and states are counted down to −12 eV, or −17 for Ge 4s, Ge 4p and Se 4p. A shell may have gaps between its marks, so its centre is a mean and needn't be a level. Weight in a distant band can pull a mark far out, and the centre too.", "The shares of the highest filled and the lowest empty state are means over any states that are degenerate with them. Those within 0.3 eV can differ, since a flatter band nearby can outweigh that state.", "The rest of the states lies in shells that aren't named, such as most elements' outer s, or in no orbital, as between the atoms. Most metals' empty p shells aren't projected on, so their neighbours' counts and shares take in part of that weight.", "These states are calculated without spin–orbit coupling, which would split Ir 5d and Se 4p."], "values": {"filled_shells": {"Ge 4s": {"electrons_per_atom": 1.5, "centre_eV": -8.64, "lower_mark_eV": -11.1, "upper_mark_eV": -3.9}, "Ge 4p": {"electrons_per_atom": 2.4, "centre_eV": -3.86, "lower_mark_eV": null, "upper_mark_eV": -1.4}, "Ir 5d": {"electrons_per_atom": 7.9, "centre_eV": -3.2, "lower_mark_eV": -5.8, "upper_mark_eV": -1.6}, "Se 4p": {"electrons_per_atom": 4.3, "centre_eV": -4.01, "lower_mark_eV": -7.3, "upper_mark_eV": -1.4}}, "shares_within_0.3_eV_of_the_valence_band_top_percent": {"Se 4p": 50, "Ge 4p": 27, "Ir 5d": 14, "Ge 4s": 2, "the rest": 7}, "shares_within_0.3_eV_of_the_conduction_band_bottom_percent": {"Ir 5d": 31, "Ge 4p": 28, "Se 4p": 16, "Ge 4s": 12, "the rest": 13}, "shares_of_the_highest_filled_state_percent": {"Se 4p": 56, "Ge 4p": 26, "Ir 5d": 13, "the rest": 6}, "shares_of_the_lowest_empty_state_percent": {"Ir 5d": 44, "Ge 4s": 21, "Ge 4p": 13, "Se 4p": 3, "the rest": 19}}, "structure": {"cell": {"a": 12.154, "c": 14.968}, "sites": [["Ge", "18f", 0.01, 0.1718, 0.3402], ["Ge", "18f", 0.0614, 0.6048, 0.6069], ["Ir", "6c", 0, 0, 0.2532], ["Ir", "18f", 0.001, 0.4974, 0.749], ["Se", "18f", 0.0241, 0.187, 0.8344], ["Se", "18f", 0.051, 0.5965, 0.0967]], "relaxed_in": "r²SCAN", "starting_structure": "a calculated one from the Materials Project"}, "ground_state": {"method": "r²SCAN", "program": "our DFT code", "energy_above_hull_meV_per_atom": 0, "magnetic_order": "none"}, "notes_on_the_results": {"notes": ["Part of Ge 4p lies far down, among the s bands, which pull its lower mark down to −9.7 eV, so that isn't given as a value.", "The remaining notes are on the crystal's structure and ground state.", "At its size, the gap in r²SCAN is typically 20 to 40% too narrow, by our tests, and can be under half the real one."]}, "run_times": {"this_property": ["Our DFT code, r²SCAN single point with density of states (32 atoms, 4×4×4 k-mesh, 7×7×7 k-mesh for the density of states): 1.8 min on 16 vCPUs (AMD EPYC)."]}}